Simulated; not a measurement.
{"guest": "Cu", "face": "γ-TiAl(110)", "about": "Cu in place of Al, from the face inwards. That bears on whether it gathers at the face of a growing film of TiAl, or is buried in it. The face was cut from the crystal with a = 2.81, c = 4.06 Å, with Al outermost. Its indices are those of the usual four-atom cell, whose a is √2 times that one. In r²SCAN+rVV10 a thinner clean slab has a lower magnetic state, which isn't used.", "method": "Plane-wave PAW DFT in VASP 6.6.1, with its usual datasets at 450 eV. rev-vdW-DF2 made the structures, from the proposals of the learned potential PET-MAD. RPBE, BEEF-vdW and r²SCAN+rVV10 are single points on those, with all lengths scaled to each one's own lattice. The face is an ideal one, in a small cell with no other defect, and energies are electronic unless they say otherwise. The slab is Al30Ti24, 11.2 Å thick with its lowest 18 atoms held, in a cell of 0.68 nm² by 24.7 Å. Its k-mesh is 3×3 for structures and 4×4 shifted for energies, which are extrapolated from a Gaussian smearing of 0.2 eV, and have a dipole correction. The slab's runs have no spin, and each state was tested for a magnet from one start in rev-vdW-DF2. Against rev-vdW-DF2's, lengths are +1.2% in RPBE, +0.4% in BEEF-vdW, +0.0% in r²SCAN+rVV10. The guest is counted from solid Cu, and the atom that it replaces from solid Al, which needn't be in equilibrium with this compound.", "search": "One Al atom was replaced in each of 3 of its planes. At each site, PET-MAD relaxed 32 starts up to 1.5 Å off the site, and DFT the lowest one or two that stayed within 2.4 Å of it and left the other atoms on theirs. Any structure in which whole planes of the film had slid was set aside, even if lower, since these values are for the unfaulted film. The guest may be lower between the atoms, on top of the face, or where a neighbour has filled the site, none of which is sought here, and nor is any barrier.", "known_errors": ["Our check against measurements, mostly quoted ones, had only lone atoms in pure metals, with no halogen and only two on a lattice site. It added the interstitials' zero-point energies. For the deepest H's energy against the enthalpy of solution in the bulk, in 14 cases (H), rev-vdW-DF2 was off by a mean 0.11 eV (24% of their mean size), and by 21% in the changes between them, which met our mark. The first figure is 42% in RPBE, 52% in BEEF-vdW and 23% in r²SCAN+rVV10. For the face's state against the deepest, beside the enthalpy of segregation, in 15 cases (C, S, Si and H), rev-vdW-DF2 was off by a mean 0.29 eV (23% of their mean size), and by 56% in the changes between them, which missed our mark. The first figure is 25% in RPBE, 25% in BEEF-vdW and 30% in r²SCAN+rVV10. Those on a lattice site were off by 0.70 eV (50%) and 0.75 eV (79%), against measurements that we had marked beforehand as weak.", "In random samples, the differences between a case's states and tops moved by a mean 0.01 eV (1% of their mean size) and at most 0.10 eV, in 174 cases, with two more k-points each way in rev-vdW-DF2. Lone atoms' formation energies then moved by a mean 0.01 eV (1% of their mean size) and at most 0.14 eV, in 171 cases. The Bader charges' grid wasn't tested.", "Our DFT code, a second code with its own datasets, differed on the energies between states and tops by a mean 0.02 eV (1% of their mean size) and at most 0.14 eV, in 122 cases, and in r²SCAN+rVV10 by a mean 0.02 eV (1% of their mean size) and at most 0.15 eV, in 122 cases. It didn't repeat the formation energies.", "On lattice sites, a larger slab moved those differences in rev-vdW-DF2 by a mean 0.11 eV (13% of their mean size) and at most 0.53 eV, in 18 cases, and the formation energies by a mean 0.09 eV (5% of their mean size) and at most 0.59 eV, in 20 cases.", "Between the atoms, a larger slab moved those differences in rev-vdW-DF2 by a mean 0.08 eV (4% of their mean size) and at most 0.37 eV, in 9 cases, and the formation energies by a mean 0.05 eV (4% of their mean size) and at most 0.20 eV, in 9 cases.", "With three times the starts, on the same potential, 1 of 119 states and 1 of 15 tops were new or over 0.05 eV lower."], "sites": [{"site_under_the_outermost_atoms_Å": 0.0, "the_guest_lies": "in the site", "formation_energy_eV": {"rev-vdW-DF2": 0.62, "RPBE": 0.5, "BEEF-vdW": 0.51, "r²SCAN+rVV10": 0.79, "range": "0.29 eV, 48% of their mean size", "signs": "agree"}, "energy_over_that_at_5.5_Å_eV": {"rev-vdW-DF2": -0.08, "RPBE": -0.18, "BEEF-vdW": -0.22, "r²SCAN+rVV10": -0.07, "range": "0.15 eV, 109% of their mean size", "signs": "agree"}, "in_rev-vdW-DF2": {"move_off_the_site_Å": 0.17, "height_over_the_clean_face's_outermost_atoms_Å": -0.17, "nearest_neighbours_Å": {"Al": [2.58, 2.76, 2.77], "Ti": [2.73, 2.73, 2.73, 2.74]}, "bader_charge_e": -0.86, "largest_move_of_a_film_atom_Å": 0.05, "it_and_its_neighbours_Å": "Cu 0.00 0.00 -0.17; Al 0.00 0.00 -2.75; Ti -1.46 -1.99 -1.32; Ti 1.46 2.00 -1.31; Ti 2.39 -0.66 -1.32; Ti -2.39 0.67 -1.32; Al 0.90 -2.61 -0.01; Al -0.90 2.61 -0.01"}}, {"site_under_the_outermost_atoms_Å": 2.7, "the_guest_lies": "in the site", "formation_energy_eV": {"rev-vdW-DF2": 0.65, "RPBE": 0.63, "BEEF-vdW": 0.69, "r²SCAN+rVV10": 0.79, "range": "0.16 eV, 23% of their mean size", "signs": "agree"}, "energy_over_that_at_5.5_Å_eV": {"rev-vdW-DF2": -0.04, "RPBE": -0.05, "BEEF-vdW": -0.05, "r²SCAN+rVV10": -0.06, "range": "0.02 eV, of values near zero", "signs": "agree"}, "in_rev-vdW-DF2": {"move_off_the_site_Å": 0.06, "height_over_the_clean_face's_outermost_atoms_Å": -2.79, "nearest_neighbours_Å": {"Al": [2.68, 2.7, 2.75, 2.75], "Ti": [2.82, 2.82, 2.83, 2.83, 2.87, 2.87, 2.88, 2.88]}, "bader_charge_e": -1.17, "largest_move_of_a_film_atom_Å": 0.11, "it_and_its_neighbours_Å": "Cu 0.00 0.00 -2.79; Al 0.00 0.00 -0.11; Al 0.00 0.00 -5.49; Al 0.90 -2.60 -2.75; Al -0.90 2.60 -2.75; Ti -1.46 -1.99 -4.16; Ti 1.46 1.99 -4.16; Ti 2.39 -0.66 -4.16; Ti -2.39 0.66 -4.16; Ti -1.48 -1.98 -1.33; Ti 2.39 -0.65 -1.34; Ti -2.39 0.65 -1.34; Ti 1.48 1.99 -1.33"}}, {"site_under_the_outermost_atoms_Å": 5.5, "the_guest_lies": "in the site", "formation_energy_eV": {"rev-vdW-DF2": 0.69, "RPBE": 0.68, "BEEF-vdW": 0.73, "r²SCAN+rVV10": 0.86, "range": "0.18 eV, 24% of their mean size", "signs": "agree"}, "in_rev-vdW-DF2": {"move_off_the_site_Å": 0.02, "height_over_the_clean_face's_outermost_atoms_Å": -5.56, "nearest_neighbours_Å": {"Al": [2.74, 2.76, 2.76, 2.79], "Ti": [2.82, 2.82, 2.82, 2.82, 2.82, 2.83, 2.83, 2.83]}, "bader_charge_e": -1.16, "largest_move_of_a_film_atom_Å": 0.08, "it_and_its_neighbours_Å": "Cu 0.00 0.00 -5.56; Al 0.00 0.00 -2.82; Al 0.90 -2.61 -5.56; Al -0.90 2.61 -5.56; Al 0.00 0.00 -8.35; Ti 1.46 1.98 -6.94; Ti -1.46 -1.98 -6.94; Ti -1.46 -1.98 -4.18; Ti -2.37 0.66 -6.94; Ti 1.46 1.99 -4.18; Ti 2.38 -0.66 -6.94; Ti 2.38 -0.66 -4.18; Ti -2.38 0.66 -4.18"}}], "run_times": ["rev-vdW-DF2 single points on a crystal at several volumes in VASP, 3 runs (1 to 2 atoms): 267 to 406 s each on 16 vCPUs (AMD EPYC, Intel Xeon).", "RPBE single points on a crystal at several volumes in VASP, 3 runs (1 to 2 atoms): 19 to 44 s each on 16 vCPUs (AMD EPYC).", "BEEF-vdW single points on a crystal at several volumes in VASP, 3 runs (1 to 2 atoms): 256 to 347 s each on 16 vCPUs (AMD EPYC, Intel Xeon).", "r²SCAN+rVV10 single points on a crystal at several volumes in VASP, 3 runs (1 to 2 atoms): 81 to 143 s each on 16 vCPUs (AMD EPYC).", "a search with the learned potential PET-MAD, 4 runs (54 atoms): 42 to 51 s each on 16 vCPUs (AMD EPYC, Intel Xeon).", "rev-vdW-DF2 relaxation of a slab in VASP, with the learned potential PET-MAD choosing the steps, 5 runs (54 atoms): 562 to 1,912 s each on 16 vCPUs (AMD EPYC, Intel Xeon).", "rev-vdW-DF2 single point on a slab in VASP, with Bader's charges by critic2, 4 runs (54 atoms): 585 to 1,716 s each on 16 vCPUs (AMD EPYC, Intel Xeon).", "RPBE, BEEF-vdW and r²SCAN+rVV10 single points on a slab in VASP, 4 runs (54 atoms): 2,292 to 8,904 s each on 16 vCPUs (AMD EPYC, Intel Xeon).", "rev-vdW-DF2 test for spin in VASP, 4 runs (54 atoms): 1,442 to 4,991 s each on 16 vCPUs (AMD EPYC)."]}